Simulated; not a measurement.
{"formula": "Mo3Cr2MnB4", "space_group": "Amm2", "property": "magnetic ground state among collinear orders", "method": {"name": "r²SCAN", "program": "dft", "known_error": "On metals of V to Ni other than oxides and halides in our tests, it told rightly whether a magnet has a net moment or is an antiferromagnet in 82 of 96, made strong magnets' net moments 14% too large on average, and gave moments to 13 of 22 that have no magnetic order. Its competing phases and elements may have used any of our builds. Put on one zero, their energies agreed within 0.13 meV per atom in nine of ten, but about one magnetic run in fifty ended in another state."}, "notes": ["The moments are spins alone, and a site's is that within a sphere whose radius is about 0.4 of its atom's shortest bond.", "A label such as Mo1 counts that element's sites, in the structure's order.", "r²SCAN puts the magnetic metals Cr, Fe and Co too low in energy beside many of their compounds, so one that has been made can seem unstable, most of all where that element is among its competing phases.", "Plain r²SCAN's moments in the antiferromagnetic metals that we tested were about right where the measured ones are large, but 1 to 2 μB too high where those are about 2 μB or less. Plain r²SCAN also gives moments, small or large, to many metals that have no magnetic order."], "caution": "Some of these results are doubtful; see the notes after them.", "values": {"magnetic_order": "antiferromagnetic", "kind_of_order_is_decided_in_this_method": true, "net_moment_μB_per_formula_unit": 0.0, "site_moments_μB": {"Mo1": [0.13, -0.13], "Cr": [0.32, -0.32], "Mn": [2.79, -2.79], "B2": [0.03, -0.03]}, "list_of_orders": [{"order": "parallel spins (1.1 μB on Cr)", "energy_meV_per_magnetic_atom": 0}, {"order": "the ground state's order (spins opposed in all of the Cr–Mn pairs at 2.63 Å, none of the Mn–Mn pairs at 3.09 Å, none of the Cr–Mn pairs at 5.31 Å and all of the Mn–Mn pairs at 5.76 Å)", "energy_meV_per_magnetic_atom": 4.3}, {"order": "spins opposed in none of the Cr–Mn pairs at 2.63 Å, none of the Mn–Mn pairs at 3.09 Å, all of the Cr–Mn pairs at 5.31 Å and half of the Mn–Mn pairs at 5.76 Å (0.7 μB on only half of the Cr)", "energy_meV_per_magnetic_atom": 6.1}]}, "structure": {"cell": {"a": 3.097, "b": 8.17, "c": 8.089}, "sites": [["Mo", "2a", 0, 0, 0], ["Mo", "4d", 0, 0.1778, 0.3254], ["Cr", "4e", 0.5, 0.2487, 0.5749], ["Mn", "2a", 0, 0, 0.6487], ["B", "2b", 0.5, 0, 0.2115], ["B", "2b", 0.5, 0, 0.4461], ["B", "4e", 0.5, 0.1124, 0.8188]], "relaxed_in": "r²SCAN", "starting_structure": "a calculated one, made by putting other elements into a structure from the Materials Project or the Crystallography Open Database and relaxing it with the learned potential PET-OMat"}, "ground_state": {"method": "r²SCAN", "program": "dft", "energy_above_hull_meV_per_atom": 59}, "notes_on_the_results": {"notes": ["By their coarse meshes of k-points, the list's energies can be several meV off.", "Spins are parallel out to 3.10 Å, and opposed in all of the Mn–Mn pairs at 5.75 Å and in none at 6.19 Å. The spins form alternating (010) layers, 4.1 Å apart.", "This is the lowest state found from 17 collinear starts. The list's distances and energies, per Mn, are from rougher runs with fewer k-points, on the structure relaxed from parallel spins. With the two compared states relaxed and with the full k-points, this state lies 4.4 meV per Mn below parallel spins. The list leaves out further states, from +40 up."]}}